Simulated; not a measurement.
{"fragment": "cyclo[CH2CH2CH2CH2CH]", "formula": "C5H9", "face": "Mo(111)", "about": "Part of a network of reactions for the thermal atomic layer deposition of Mo on itself. The slab was cut from the crystal at rev-vdW-DF2's lattice (a = 3.149 Å), and is 9.7 Å thick, with its lowest 50% of atoms held. In rev-vdW-DF2 its surface energy is 8% above that of the lowest face that was tried, (110). In rev-vdW-DF2's tests of this slab with Cl, CO and an adatom, a finer k-mesh than the energies' moved an energy of adsorption by up to 0.03 eV (1.5%), a wider cell (where the site was the same) by 0.010 eV (0.6%), and more held layers by 0.06 eV (3.7%), where the percentages are of those energies' mean size.", "method": "Plane-wave PAW DFT. rev-vdW-DF2 made the structures and vibrations, from starts that learned potentials proposed, and r²SCAN+rVV10, optB88-vdW and RPBE are single points on those structures. optB88-vdW is close kin to rev-vdW-DF2, so their agreement shows little, and RPBE has no dispersion, so it binds large fragments too weakly. A star marks what is adsorbed. Each fragment is alone in its cell on a clean face, where a film that grows is crowded and rough. Energies are electronic, with no zero-point energy unless they say so. The slab is Mo84, with its lowest 42 atoms held, in a cell of 1.20 nm² by 27.5 Å, with a dipole correction. Its k-mesh is 2×2 shifted for structures and 3×3 shifted for energies, which are extrapolated from a Gaussian smearing of 0.2 eV. Each energy had a search for lower electronic states. rev-vdW-DF2's also tested for a magnet, and the other methods have spin only where it found one. Free molecules and solids were relaxed in rev-vdW-DF2 too, in cells and meshes of their own, and each method has one cutoff for them and the slab. Atoms count as bonded within 1.22 times the sum of their covalent radii plus 0.1 Å, and hollows of different stacking aren't told apart. Wavenumbers are with the slab held still, so by the reduced mass the stretch of a bond to one of its atoms is too low, by up to about half where that atom is much the lighter.", "search": "The learned potential PET-MAD relaxed 112 starts, which were made by docking it at random sites. It then tried 96 changes to the lowest. Another learned potential relaxed 144 more starts. DFT relaxed 5 of the proposed structures.", "known_errors": ["Against 9 binding energies of H, O and small molecules on Ru, Rh and Ir, derived from measurements, the mean absolute error was 0.33 eV (29% of the mean size) in rev-vdW-DF2, 0.49 (43%) in r²SCAN+rVV10, 0.33 (29%) in optB88-vdW and 0.29 (25%) in RPBE. In rev-vdW-DF2, all of them were too strong. RPBE's error is mostly that of NH₃ and two alkanes, which it binds too weakly or not at all. In rev-vdW-DF2, 7 differences between them of over 0.2 eV (0.61 on average) were 25% off, and 100% had the right sign. So rev-vdW-DF2 missed our pass mark (0.2 eV and 25%, with differences under 50% off and 85% right in sign). Trends between faces are barely tested. No measured case had a halogen, a precursor or a large ligand, or was on Mo or a compound.", "A random 75 early fragments were searched again, about three times as hard and from another seed. In rev-vdW-DF2 that found a state over 0.1 eV lower (3% of a mean formation energy) in 6 of them, by at most 0.8 eV. The larger ones among them had had about 50 to 65 starts on PET-MAD, where later ones have 112."], "first_starts_that_became_something_else_on_PET-MAD": {"cyclo[CH2CH2CH2CHCH]* + H*": 1}, "formation_energy_eV": {"reaction": "5 CH4(g) → cyclo[CH2CH2CH2CH2CH]* + 5.5 H2(g)", "rev-vdW-DF2": 3.12, "r²SCAN+rVV10": 3.44, "optB88-vdW": 3.15, "RPBE": 4.8, "range": "1.68 eV, 46% of their mean size (0.32 eV without RPBE)", "signs": "agree"}, "in_rev-vdW-DF2": {"bonded": "C to 2 Mo; C to 1 Mo; H to 1 Mo", "bonds_to_the_slab_Å": {"C1–Mo(s)": [2.26, 2.42], "C3–Mo(s)": [2.51], "H4–Mo(s)": [2.03]}, "own_bonds_Å": {"C1–C3": 1.54, "C3–H4": 1.17, "C3–C6": 1.54, "C6–C9": 1.53, "C1–C12": 1.54, "C9–C12": 1.53}, "bader_charge_e": -0.5, "bader_charges_e": {"C1": -0.37, "C3": -0.04, "C6": 0.05, "C9": 0.03, "C12": 0.02}, "work_function_eV": {"clean": 4.27, "with_it": 3.74}, "d_band_centre_of_the_bonded_atoms_when_clean_eV": -0.15, "largest_move_of_a_slab_atom_Å": 0.13, "wavenumbers_cm-1": "51 63 88 127 186 231 301 375 547 637 760 822 843 869 890 912 960 989 1017 1031 1107 1131 1148 1199 1213 1246 1269 1283 1295 1404 1431 1440 1517 2258 2590 2786 2895 2910 2942 2964 2992 2998", "poses_and_their_eV_above_it_on_the_structures_mesh": [["C to 2 Mo; C to 1 Mo; H to 1 Mo", 0.0], ["C to 2 Mo; C to 1 Mo; H to 1 Mo", 0.02], ["C to 2 Mo; H to 1 Mo", 0.04]], "structure_Å": "C1 0.00 0.00 1.64; H2 -0.14 -1.12 1.53; C3 1.32 0.26 2.38; H4 2.09 0.93 1.81; H5 1.92 -0.65 2.54; C6 0.93 1.01 3.67; H7 0.80 0.28 4.48; H8 1.70 1.73 3.99; C9 -0.41 1.67 3.34; H10 -0.98 1.97 4.23; H11 -0.25 2.57 2.72; C12 -1.12 0.60 2.50; H13 -1.57 -0.17 3.16; H14 -1.95 1.05 1.90; Mo(s) -0.52 -0.67 -0.64; Mo(s) 1.06 1.27 0.10"}, "run_times": ["a search for a fragment's poses with the learned potential PET-MAD (98 atoms): 906 s on 16 vCPUs (AMD EPYC).", "relaxations with a learned potential, and not DFT (98 atoms): 35 s on one shared H100.", "rev-vdW-DF2 relaxation of a slab, 6 runs (84 to 98 atoms): 71 to 1,527 s each on 16 vCPUs (AMD EPYC, Intel Xeon).", "rev-vdW-DF2 single point on a slab, with a search for lower electronic states, 3 runs (84 to 98 atoms): 73 to 1,021 s each on 16 vCPUs (AMD EPYC, Intel Xeon).", "r²SCAN+rVV10 single point on a slab, with a search for lower electronic states, 2 runs (84 to 98 atoms): 220 to 262 s each on 16 vCPUs (AMD EPYC).", "optB88-vdW single point on a slab, with a search for lower electronic states, 2 runs (84 to 98 atoms): 70 to 255 s each on 16 vCPUs (AMD EPYC, Intel Xeon).", "RPBE single point on a slab, with a search for lower electronic states, 2 runs (84 to 98 atoms): 80 to 84 s each on 16 vCPUs (AMD EPYC).", "rev-vdW-DF2 force constants of an adsorbate by finite differences in the DFT code, 3 runs (98 atoms): 647 to 1,226 s each on 16 vCPUs (AMD EPYC, Intel Xeon)."]}